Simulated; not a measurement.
{"formula": "Pt2AgGa2", "space_group": "P4/mbm", "property": "Bader charges", "method": {"name": "r²SCAN, with Bader's analysis of the density", "program": "our DFT code", "known_error": "In our tests on over 100 crystals, our DFT code's and VASP's mean charges of an element differed by 0.01 e in the median, and by about 0.3 e at most, in perchlorates, where our DFT code's match a calculation with all the electrons."}, "notes": ["A Bader charge is not an oxidation state: in a salt it's usually smaller, and in an alloy it also counts how the atoms share the space.", "Our own script averages the atoms' charges, and gives any maximum of the density on a bond between two like atoms of a non-metal or metalloid to those atoms.", "Electrons between the atoms, as in an electride, count as an atom's unless the density has a maximum there.", "The values leave out spin–orbit coupling."], "structure": {"cell": {"a": 7.471, "c": 2.821}, "sites": [["Pt", "4g", 0.144, 0.644, 0], ["Ag", "2a", 0, 0, 0], ["Ga", "4h", 0.3459, 0.8459, 0.5]], "relaxed_in": "r²SCAN", "starting_structure": "a calculated one from the Alexandria database"}, "values": {"mean_charges_e": {"Pt": -0.88, "Ag": 0.16, "Ga": 0.8}, "mean_basin_volumes_Å3": {"Pt": 19.4, "Ag": 17.1, "Ga": 11.5}}, "ground_state": {"method": "r²SCAN", "program": "our DFT code", "energy_above_hull_meV_per_atom": 54, "magnetic_order": "none"}, "run_times": {"this_property": ["Our DFT code, r²SCAN single point with Bader charges (10 atoms, 550 k-points): 27 s on 4 vCPUs (AMD EPYC)."]}}